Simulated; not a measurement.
{"formula": "NaPrTe2", "space_group": "Fd-3m", "property": "point defect", "of": {"defect": "interstitial Na"}, "method": {"name": "HSE06 supercell at one k-point, with the atoms held where r²SCAN+rVV10 left them after a search in PBEsol, and corrected for its size", "program": "VASP 6.6.1, with our DFT code for the band gap and the permittivities, and pydefect 0.10.1 for the correction"}, "notes": ["Charges from +1 to −1 were calculated, in a supercell of 64 atoms whose images lie 12.9 Å apart. There, at one mean-value k-point, away from Γ, VASP relaxed six defect structures with PBEsol, and then, with r²SCAN+rVV10, the best at each charge that the defect held. A relaxation stops, often at its first step in the second functional, once it is predicted to gain under 4 meV more in the first or 8 meV in the second, and that gain is counted. One that runs out of steps may have up to 50 meV left. The size correction (after Kumagai and Oba) uses a static permittivity of 15.7.", "Only its likeliest places were calculated, so a lower one may have been missed. Only the nearest neighbours are listed, so longer bonds may be left out.", "A shallow level's depth isn't the hybrid's own, since the model takes its mass and permittivity from the study in r²SCAN.", "The remaining notes are on the crystal's structure and ground state.", "Pr is calculated as trivalent, with its 4f electrons held in the core, so their moment and levels are left out. Its PAW file is pslibrary's, regenerated with an added f projector that was set by agreement with VASP.", "The gap in r²SCAN+rVV10 is typically 20 to 30% too narrow, by our tests.", "With spin–orbit coupling a gap in r²SCAN+rVV10 is usually too narrow, so it needn't be nearer the real one than the gap without.", "The ground state's values with spin–orbit coupling are our DFT code's without it, plus the changes that VASP finds in r²SCAN, since our DFT code can't add it with our PAW files that hold 4f electrons in the core."], "caution": "Some of these results are doubtful; see the notes after them.", "values": {"host_band_gap_eV": 1.62, "stable_charges": [1, 0], "transition_levels": [{"charges": "+1/0", "above_valence_band_eV": 1.6, "below_conduction_band_eV": 0.02, "kind": "shallow donor"}]}, "structure": {"origin_choice": 2, "cell": {"a": 12.869}, "sites": [["Na", "16c", 0, 0, 0], ["Pr", "16d", 0.5, 0.5, 0.5], ["Te", "32e", 0.2516, 0.2516, 0.2516]], "relaxed_in": "r²SCAN+rVV10", "starting_structure": "a measured one from the Crystallography Open Database"}, "ground_state": {"method": "r²SCAN+rVV10", "program": "our DFT code", "energy_above_hull_meV_per_atom": 0, "magnetic_order_without_4f_moments": "none"}, "notes_on_the_results": {"notes": ["VASP then ran HSE06 on two of the defect's structures and on the perfect cell, with the atoms held. Those are the states that were stable in r²SCAN or might become so, and the hybrid hasn't tested any other charge. The valence-band top is the perfect cell's highest level, moved by r²SCAN's step from its k-point to the true top, and the gap of 1.6 eV is HSE06's by our DFT code. These values leave out spin–orbit coupling, which narrows the ground state's gap by 0.29 eV. The 4f electrons of Pr are held in the core, so any band edge, level or trapping that they would bring is left out.", "As the Fermi level rises through the gap, the defect's charge goes from +1 to 0. (+1/0) is shallow: no deeper state of its electron was found, and a hydrogen-like model with a calculated band mass of 0.42 free-electron masses binds it by roughly 0.023 eV. No negative state was found to be stable in the gap.", "Counting from the valence-band top, the study from r²SCAN+rVV10's energies, in the same gap, has (+1/0) shallow, about 0.023 eV from the conduction-band bottom by a hydrogen-like model.", "At a charge of +1, it has 4 Te at 2.88 Å and 4 Na at 3.15 Å.", "In HSE06 some of the charge is in a band at a charge of 0, so that state is left out.", "These further numbers aren't settled. A state at a charge of 0 isn't counted, since some of the charge is in a band. If it is counted, then by HSE06's own states, at +1 and 0, (+1/0) lies 0.19 eV inside the conduction band. The energy of so spread an electron depends on the cell. At its one k-point, the perfect crystal's lowest empty level lies 0.31 eV above the conduction-band bottom, and the electron gains up to 0.06 eV by exchange with itself.", "The remaining notes are on the crystal's structure and ground state.", "The ground state's band edges weren't searched for again with spin–orbit coupling, so its gap with that may be too wide."], "on_the_method": {"known_error": "This sort of defect wasn't checked systematically, but donors' levels deeper than 0.1 eV were 0.3 eV from measured ones on average, and anion vacancies' 0.5 eV."}}, "run_times": {"this_property": ["Our DFT code, r²SCAN single point, 2 runs (16 atoms): 5 s (16 k-points) and 10 s (4×4×4 k-mesh) on 4 vCPUs.", "Our DFT code, r²SCAN single point with band energies, 3 runs (16 atoms): from 9 s (16 k-points, bands at 2 k-points) to 35 s (16 k-points, bands at 22 k-points) on 4 vCPUs (Intel Xeon), summing to 59 s.", "Our DFT code, HSE06 single point (16 atoms, 3×3×3 k-mesh): 66 s on 16 vCPUs (Intel Xeon).", "Our DFT code, r²SCAN DFPT Γ-point phonons, permittivity and Born charges with their ground state (16 atoms, 4×4×4 k-mesh, 6×6×6 k-mesh for the field's response in a reduced basis): 2.1 min on one H100 GPU.", "pydefect, finite-size charge corrections, 7 runs: 2 s each on 4 vCPUs, summing to 14 s.", "Its runs, timed or not, include those on the perfect crystal, and the semilocal search for the defect's structures."]}}